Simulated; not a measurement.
{"formula": "CrRh3Ga2", "space_group": "Cmmm", "property": "plasma frequency and Fermi velocity", "method": {"name": "r²SCAN", "program": "The DFT code and BoltzTraP2 26.3.1", "known_error": "In our tests on 28 metals, its plasma frequencies missed the measured ones by 13% in the median and were mostly too high, most of all in the magnets Fe and FeSn, at 1.7 and 2.6 times the measured."}, "notes": ["BoltzTraP2 interpolated the bands from 1463 irreducible k-points. The sums over the Fermi surface are at 300 K, without spin–orbit coupling. The plasma frequency is Drude's, unscreened. All electrons are taken to have one mean free path λ, which isn't calculated. Correlations that make electrons heavier are left out.", "These are the figures of the magnetic order that is given, and can change much with that order.", "The remaining notes are on the crystal's structure and ground state.", "r²SCAN puts the magnetic metals Cr, Fe and Co too low in energy beside many of their compounds, so one that has been made can seem unstable, most of all where that element is among its competing phases.", "r²SCAN can give a metal moments that are too large, or that the real one lacks, and can choose the wrong order."], "values": {"plasma_frequency_eV": 2.57, "rms_fermi_velocity_1e5_m_per_s": 2.31, "resistivity_times_mean_free_path_1e-16_ohm_m2": 19.6, "lowest_plasma_frequency_eV": 2.15, "highest_plasma_frequency_eV": 3.05, "resistivity_times_mean_free_path_along_best_axis_1e-16_ohm_m2": 14.2, "resistivity_times_mean_free_path_along_worst_axis_1e-16_ohm_m2": 24.2}, "structure": {"cell": {"a": 4.248, "b": 12.724, "c": 6.057}, "sites": [["Cr", "4i", 0, 0.1697, 0], ["Rh", "4k", 0, 0, 0.2544], ["Rh", "8n", 0, 0.3362, 0.2589], ["Ga", "2b", 0.5, 0, 0], ["Ga", "2c", 0.5, 0, 0.5], ["Ga", "4j", 0, 0.168, 0.5]], "relaxed_in": "r²SCAN", "starting_structure": "a calculated one from the Alexandria database"}, "ground_state": {"method": "r²SCAN", "program": "dft", "energy_above_hull_meV_per_atom": 27, "magnetic_order": "antiferromagnetic"}, "notes_on_the_results": {"notes": ["The plasma frequency is 3.05 eV along a, 2.43 along b and 2.15 along c, with a root mean square of 2.57. On their own k-mesh, these sums have 0.65 states per eV and atom at the Fermi level.", "The resistivity times λ is 14.2 × 10⁻¹⁶ Ω m² along a, 24.0 along b and 24.2 along c, with a harmonic mean of 19.6.", "The remaining notes are on the crystal's structure and ground state.", "The crystal lies 27 meV per atom above another structure of this formula, one built by analogy with a form of TmRh₃Ga₂, in space group P-3m1."]}, "run_times": {"this_property": ["r²SCAN single point with band energies, 9 runs (12 atoms, 540 k-points, spin-polarised): from 53 s (bands at 320 k-points) to 3.6 min (bands at 488 k-points) on 16 vCPUs, summing to 18 min.", "BoltzTraP2, band interpolation and Boltzmann transport, 4 runs (12 atoms, 14 bands): from 4 s (88 irreducible k-points) to 17 s (1,463 irreducible k-points) on 4 vCPUs (AMD EPYC), summing to 35 s.", "Together these used 4.9 vCPU-hours."]}}